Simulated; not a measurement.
{"formula": "C34H28CaN2O8P2", "space_group": "C2", "property": "one free layer's structure and bands, and the energy to peel it off the crystal", "method": {"name": "r²SCAN+rVV10, with HSE06 for the gap that is marked so", "program": "dft", "known_error": "In our tests its exfoliation energies lay within the wide scatter of measurements for three crystals and 35% under the one measurement for a fourth, the gaps of 11 monolayers were on average a fifth narrower than tunnelling spectra give on a substrate (which itself narrows them), and the ionisation energies of three dichalcogenides were within 0.15 eV of the usual values on a substrate, so that with the narrow gaps their affinities came out 0.4 to 0.6 eV too large, while wide-gap BN's ionisation energy was 1.5 eV too small. Those tests were all without HSE06."}, "notes": ["X lies along the layer's a, and Y along its b.", "The layer's values leave out spin–orbit coupling.", "The shortest contact between the crystal's layers is H–H.", "The layer was relaxed with about 14 Å of vacuum between its images, keeping its symmetry, and wasn't tested for distortions or unstable vibrations. Its cell is converged to about 0.3% by its stress, with any steps made between relaxations in fixed cells.", "The space group and the ground state are the bulk crystal's, as are the sizes of the errors in the later notes, though their warnings about the method hold for the layer too.", "The remaining notes are on the crystal's structure and ground state.", "The gap in r²SCAN+rVV10 is typically 20 to 30% too narrow, by our tests."], "caution": "Some of these results are doubtful; see the notes after them.", "values": {"exfoliation_energy_meV_per_Å2": 13.5, "exfoliation_energy_meV_per_atom": 12, "layer_band_gap_eV": 2.97, "layer_gap_is_direct": null, "layer_least_direct_gap_eV": 2.97, "layer_least_direct_gap_at": "S", "layer_band_gap_hse06_eV": 3.78, "layer_ionisation_energy_eV": 6.21, "layer_electron_affinity_eV": 3.24, "layer_magnetic_order": "none", "layer_thickness_between_outermost_nuclei_Å": 10.06, "layer_strain_when_freed_percent": {"least": -1.3, "greatest": -0.1}, "layer_spacing_in_the_crystal_Å": 11.01, "shortest_contact_between_layers_Å": 2.51}, "structure": {"free_layer": {"layer_group_in_its_standard_setting": "p211", "cell": {"a": 5.634, "b": 12.03, "gamma": 90.0}, "columns": ["element", "x", "y", "height_Å"], "atoms": [["Ca", 0.0297, 0.0, 0.0], ["C", 0.1383, 0.6796, -4.547], ["C", 0.1386, 0.7951, -4.536], ["C", 0.6221, 0.3245, -4.349], ["C", 0.6473, 0.2096, -4.325], ["C", 0.9529, 0.6223, -3.938], ["C", 0.9561, 0.8543, -3.929], ["C", 0.4247, 0.3748, -3.77], ["C", 0.4718, 0.1453, -3.731], ["C", 0.7713, 0.7958, -3.335], ["C", 0.7686, 0.6801, -3.334], ["C", 0.2498, 0.3091, -3.184], ["C", 0.2711, 0.1939, -3.169], ["C", 0.1562, 0.7321, -0.593], ["C", 0.1568, 0.6171, -0.57], ["C", 0.7753, 0.3757, -0.47], ["C", 0.7926, 0.2607, -0.441], ["C", 0.963, 0.561, -0.027], ["C", 0.963, 0.439, 0.027], ["C", 0.7926, 0.7393, 0.441], ["C", 0.7753, 0.6243, 0.47], ["C", 0.1568, 0.3829, 0.57], ["C", 0.1562, 0.2679, 0.593], ["C", 0.2711, 0.8061, 3.169], ["C", 0.2498, 0.6909, 3.184], ["C", 0.7686, 0.3199, 3.334], ["C", 0.7713, 0.2042, 3.335], ["C", 0.4718, 0.8547, 3.731], ["C", 0.4247, 0.6252, 3.77], ["C", 0.9561, 0.1457, 3.929], ["C", 0.9529, 0.3777, 3.938], ["C", 0.6473, 0.7904, 4.325], ["C", 0.6221, 0.6755, 4.349], ["C", 0.1386, 0.2049, 4.536], ["C", 0.1383, 0.3204, 4.547], ["P", 0.5455, 0.9727, -2.295], ["P", 0.5455, 0.0273, 2.295], ["O", 0.499, 0.0306, -3.733], ["O", 0.5793, 0.8456, -2.732], ["O", 0.7664, 0.0205, -1.714], ["O", 0.324, 0.9737, -1.495], ["O", 0.324, 0.0263, 1.495], ["O", 0.7664, 0.9795, 1.714], ["O", 0.5793, 0.1544, 2.732], ["O", 0.499, 0.9694, 3.733], ["N", 0.9793, 0.7928, -0.079], ["N", 0.9793, 0.2072, 0.079], ["H", 0.2813, 0.6348, -5.031], ["H", 0.2831, 0.8405, -4.997], ["H", 0.7575, 0.3746, -4.827], ["H", 0.8008, 0.1693, -4.759], ["H", 0.9512, 0.5321, -3.931], ["H", 0.9591, 0.9441, -3.903], ["H", 0.4059, 0.4645, -3.79], ["H", 0.6216, 0.6376, -2.857], ["H", 0.0937, 0.3471, -2.743], ["H", 0.1346, 0.1419, -2.73], ["H", 0.3006, 0.7782, -1.046], ["H", 0.304, 0.5715, -1.0], ["H", 0.6218, 0.4147, -0.924], ["H", 0.6545, 0.2087, -0.867], ["H", 0.6545, 0.7913, 0.867], ["H", 0.6218, 0.5853, 0.924], ["H", 0.304, 0.4285, 1.0], ["H", 0.3006, 0.2218, 1.046], ["H", 0.1346, 0.8581, 2.73], ["H", 0.0937, 0.6529, 2.743], ["H", 0.6216, 0.3624, 2.857], ["H", 0.4059, 0.5355, 3.79], ["H", 0.9591, 0.0559, 3.903], ["H", 0.9512, 0.4679, 3.931], ["H", 0.8008, 0.8307, 4.759], ["H", 0.7575, 0.6254, 4.827], ["H", 0.2831, 0.1595, 4.997], ["H", 0.2813, 0.3652, 5.031]], "relaxed_in": "r²SCAN+rVV10"}, "bulk_crystal": {"cell": {"a": 23.78, "b": 5.708, "c": 12.047, "beta": 112.24}, "sites": [["Ca", "2a", 0, -0.0016, 0], ["C", "4c", 0.0003, 0.9482, 0.5612], ["C", "4c", 0.0218, 0.1382, 0.2828], ["C", "4c", 0.0225, 0.1404, 0.398], ["C", "4c", 0.0237, 0.7619, 0.6401], ["C", "4c", 0.0241, 0.7771, 0.7553], ["C", "4c", 0.144, 0.7388, 0.432], ["C", "4c", 0.1472, 0.2588, 0.9186], ["C", "4c", 0.1453, 0.7392, 0.3176], ["C", "4c", 0.1507, 0.2442, 0.8061], ["C", "4c", 0.1705, 0.4561, 0.9887], ["C", "4c", 0.1695, 0.9246, 0.5091], ["C", "4c", 0.1717, 0.9231, 0.279], ["C", "4c", 0.178, 0.4224, 0.7652], ["C", "4c", 0.1966, 0.1092, 0.4725], ["C", "4c", 0.1973, 0.1069, 0.3576], ["C", "4c", 0.1975, 0.636, 0.9491], ["C", "4c", 0.2016, 0.6174, 0.8373], ["P", "4c", 0.1023, 0.5119, 0.1072], ["O", "4c", 0.068, 0.2887, 0.0776], ["O", "4c", 0.0753, 0.728, 0.0386], ["O", "4c", 0.1198, 0.5461, 0.2483], ["O", "4c", 0.1689, 0.4745, 0.1026], ["N", "4c", 0.0015, 0.961, 0.7936], ["H", "4c", 0.0424, 0.2871, 0.457], ["H", "4c", 0.0413, 0.2811, 0.25], ["H", "4c", 0.0433, 0.6101, 0.6143], ["H", "4c", 0.0437, 0.6392, 0.8206], ["H", "4c", 0.127, 0.1195, 0.9523], ["H", "4c", 0.1233, 0.5915, 0.4589], ["H", "4c", 0.1325, 0.0905, 0.7512], ["H", "4c", 0.1685, 0.9235, 0.5984], ["H", "4c", 0.1719, 0.9242, 0.1893], ["H", "4c", 0.1817, 0.4082, 0.6784], ["H", "4c", 0.2155, 0.7865, 1.0064], ["H", "4c", 0.2176, 0.2529, 0.5326], ["H", "4c", 0.2178, 0.2514, 0.3282], ["H", "4c", 0.2239, 0.7557, 0.8074]], "relaxed_in": "r²SCAN+rVV10", "starting_structure": "a measured one from the Crystallography Open Database"}}, "ground_state": {"method": "r²SCAN+rVV10", "program": "dft", "energy_above_hull_meV_per_atom": 202, "magnetic_order": "none"}, "notes_on_the_results": {"notes": ["The layer's gap comes out indirect, with its valence top at a point 0.7 of the way from Γ to X and its conduction bottom at S, but by under 0.1 eV, too little for the method to settle.", "In HSE06, by the DFT code, at the same positions and without spin–orbit coupling, the layer's gap is 3.78 eV, direct or nearly so. The crystal's gap in HSE06 is 3.66 eV."]}, "run_times": {"this_property": ["r²SCAN+rVV10 single point, 11 runs (75 atoms): from 22 s (8 k-points, cell with vacuum) to 31 s (24 k-points) on 16 vCPUs (AMD EPYC), summing to 4.8 min.", "r²SCAN+rVV10 relaxation in a fixed cell, 7 runs (75 atoms): from 57 s (8 k-points, cell with vacuum, 10 steps) to 83 s (8 k-points, cell with vacuum, 13 steps) on 16 vCPUs (AMD EPYC), summing to 8.2 min.", "r²SCAN+rVV10 single point with band energies, 2 runs (75 atoms, 8 k-points, cell with vacuum): 97 s (bands at 45 k-points) and 1.9 min (bands at 31 k-points) on 16 vCPUs (AMD EPYC).", "HSE06 single point with band energies, 2 runs (75 atoms): 59 s (4 k-points, bands at 2 k-points, cell with vacuum) and 60 s (15 k-points, bands at 3 k-points) on 32 vCPUs (AMD EPYC).", "Together these used 5.5 vCPU-hours."]}}